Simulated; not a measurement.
{"material": "amorphous SiO₂/largely crystalline HfO₂ with an oxide layer of 50% Sn and 50% Ti, at 10.9×10¹⁴ cations/cm²", "family": "thinner and thicker dipole layers between amorphous silica and largely crystalline hafnia", "design": {"dopant": "Ti", "codopant": "Sn", "share": 50, "cations": 12}, "added_cations_1e14_per_cm2": {"Sn": 5.44, "Ti": 5.44}, "method": "Learned potentials made this structure. NEP89 quenched the two films, and PET-MAD relaxed them, and then, with every mass set to 25 u, melted the middle of the stack at 5000 K, held it at 3200 K for 4.5 ps, cooled it to 1400 K in 9 ps and then to 100 K, and relaxed it. r²SCAN at 500 eV (PAW, Γ point, dipole correction) then relaxed it for up to 12 steps, towards 0.12 eV/Å. Atoms tagged 0 stayed where the potentials put them, and those tagged 2 moved as one body. The undoped stacks' and crystalline oxides' values were calculated beforehand in the DFT code, with the same PAW files. A threshold shift is the vacuum step of a blank, which is the same stack with a layer of HfO₂, less this stack's. The blank's layer has as many cations as this one. What HSE06 adds to the blank is taken from a blank with eight. No cell was tested for whether bonds still join the silica to the hafnia.", "check_against_measurements": "At this dose the method failed its check. With La, Al and Y, mean shifts from the blank were 0.37 V off, where predicting no shift gives 0.29, though the three came out in the measured order. From the stack with no layer, which wasn't the check's zero, they were 0.20 V off. The measured values were interpolated or scaled from other doses, and the other elements and quantities are unchecked at this one. No measured shift was compared for Sn. Measured with Ti alone, in other stacks: about +0.25 V for 1 nm of its oxide (Maeng et al., Applied Physics Letters 96, 082905, 2010).", "limits": "There is no silicon channel, gate metal or fixed charge, and the layer was put at the interface by hand. The potentials have no explicit long-range electrostatics. PET-MAD's energies favour large dipoles more than r²SCAN's do, so it probably exaggerates differences between layers. The slab's free faces can set its gap. The melt's height is fixed by an assumed volume for each oxide, which the added thickness mostly repeats.", "note": "This is one small glass. Its step scatters from glass to glass by 0.6 to 1.2 V, depending on the layer, so only the mean of many is a prediction. A state's shares are as the DFT code divides it among the atoms, and another division would give other shares.", "zero_of_the_shifts": "The blank only adds HfO₂ to HfO₂, which should shift nothing, yet its vacuum step lies 0.41 ± 0.05 V from that of the stack with no layer, for an unknown cause. So the zero of these shifts is unsure by about that much, and those from the blank were mostly more negative than the measured ones. This layer's mean shift is negative from the blank and positive from the stack with no layer, so the calculation doesn't show which way it moves a threshold.", "threshold_shift_of_all_cells_V": {"mean": -0.137, "standard_error": 0.065, "cells": 120, "mean_from_the_stack_with_no_layer": 0.294}, "r2SCAN": {"vacuum_step_hafnia_less_silica_eV": -2.211, "slab_gap_eV": 3.21, "highest_filled_state_shares": {"O": 0.96, "Si": 0.03, "Hf": 0.0, "Ti": 0.0, "Sn": 0.0}, "lowest_empty_state_shares": {"O": 0.31, "Si": 0.0, "Hf": 0.03, "Ti": 0.52, "Sn": 0.13}, "threshold_shift_V": 0.753, "largest_force_left_eV_per_angstrom": 0.112, "dopants": {"Sn": {"effective_coordination_number": 5.39, "oxygen_bond_angstrom": 2.051, "share_of_its_oxygens_on_Si": 0.17, "share_of_its_oxygens_on_Hf": 0.38}, "Ti": {"effective_coordination_number": 4.25, "oxygen_bond_angstrom": 1.863, "share_of_its_oxygens_on_Si": 0.17, "share_of_its_oxygens_on_Hf": 0.38}}, "Si_O_Si_bridges": 44, "oxygens_on_one_Si": 8, "O_O_bonds": 0}, "structure_from_the_learned_potentials": {"cell_angstrom": [10.5, 10.5, 30.0], "elements": "O O O O O O O O O Si O O Si Si O Si Si Si O O O O O O O Si O O O O O Si O O O O O O O O O O Si Si Si O Si O O O Si O O O Si Si O O Si Si Si O Si O Si Si O O Si O Si Si O Hf O O O O O O O Hf Hf O O O Hf Hf O Hf O O O Hf Hf O Hf O O O Hf O O O O O O Hf O O O O Hf O O Hf O Hf Hf O O O O Hf O Hf O O O O O Hf O Hf Hf O Hf Hf O Hf O Hf O O O O O O O Ti O O Sn O O Ti Sn O O Sn Ti O O Ti O O O Ti Sn O O O Sn O Sn O O Ti O O", "tags": "100100010010101110101101110110001101111000110010000000101110111110110000222121121221112121122211111112121211212221111122122112111222221221222122111111111111111111111111111111111111", "positions_angstrom": [[3.949, 0.754, 9.488], [7.977, 2.748, 6.699], [0.426, 9.484, 7.281], [10.473, 9.272, 12.046], [2.584, 2.646, 5.571], [4.185, 0.449, 6.032], [9.515, 9.741, 5.094], [1.713, 5.835, 9.782], [2.039, 4.202, 7.597], [7.746, 1.691, 7.894], [9.384, 1.061, 11.178], [6.371, 1.012, 7.437], [2.399, 0.343, 9.101], [0.568, 9.525, 5.655], [5.358, 3.943, 12.624], [5.261, 4.86, 9.514], [8.874, 5.268, 11.3], [9.56, 9.828, 8.069], [7.198, 2.465, 11.802], [1.297, 8.131, 5.157], [8.431, 6.114, 9.983], [2.813, 9.232, 9.024], [8.597, 4.931, 5.457], [10.396, 9.489, 17.445], [7.692, 2.206, 9.396], [3.19, 0.963, 14.14], [0.085, 3.268, 6.069], [4.938, 9.307, 10.82], [5.519, 5.838, 10.807], [8.351, 9.051, 7.313], [9.152, 0.88, 7.899], [5.559, 10.349, 6.69], [4.496, 0.66, 15.171], [10.263, 5.955, 11.661], [2.138, 6.81, 7.333], [1.201, 0.492, 10.181], [9.675, 9.431, 9.613], [5.048, 1.269, 11.889], [2.195, 5.228, 14.974], [9.245, 4.48, 8.041], [2.243, 1.184, 7.724], [7.773, 6.522, 7.408], [1.355, 5.975, 11.366], [0.726, 8.21, 13.061], [9.147, 3.828, 6.533], [1.614, 5.299, 5.274], [5.991, 5.42, 12.325], [8.038, 7.598, 5.072], [1.598, 0.23, 5.322], [6.657, 4.666, 8.668], [1.607, 3.85, 6.079], [4.051, 5.562, 8.591], [10.165, 6.702, 6.437], [6.602, 9.758, 5.55], [5.607, 2.725, 11.572], [1.216, 6.734, 5.998], [3.113, 2.494, 13.63], [3.366, 10.343, 12.968], [4.386, 9.661, 9.323], [2.69, 1.112, 6.154], [4.845, 10.192, 12.221], [4.301, 8.054, 15.473], [8.445, 2.326, 10.824], [1.777, 7.388, 12.088], [10.343, 10.303, 10.815], [8.066, 5.465, 8.589], [5.035, 3.357, 10.154], [9.252, 3.724, 10.931], [8.619, 6.443, 6.036], [5.19, 9.317, 7.922], [2.451, 5.576, 8.346], [8.099, 9.102, 5.701], [5.572, 3.994, 23.111], [4.102, 7.495, 24.498], [2.806, 2.248, 24.873], [9.885, 7.35, 19.231], [5.248, 9.244, 24.924], [9.489, 5.727, 21.108], [4.621, 7.454, 19.021], [8.101, 3.996, 22.921], [3.907, 5.941, 16.98], [6.688, 5.744, 23.402], [1.437, 2.247, 23.399], [1.696, 2.324, 21.224], [9.533, 9.37, 20.716], [1.272, 9.216, 14.205], [1.439, 9.246, 23.396], [0.45, 5.649, 19.5], [10.5, 2.244, 24.925], [2.939, 0.578, 20.778], [6.761, 5.619, 17.593], [2.807, 9.249, 24.871], [2.805, 5.75, 24.872], [4.102, 0.494, 24.501], [8.374, 3.975, 20.833], [3.19, 2.904, 16.789], [3.126, 4.03, 20.862], [9.317, 6.518, 16.577], [1.352, 0.491, 19.477], [7.126, 7.276, 19.398], [5.98, 9.094, 19.323], [2.852, 7.496, 22.914], [1.783, 9.18, 21.239], [5.246, 5.744, 24.924], [9.146, 0.981, 18.858], [8.056, 5.747, 24.878], [6.973, 2.27, 21.286], [5.617, 2.284, 19.643], [0.322, 3.997, 23.112], [4.262, 5.82, 20.99], [0.323, 7.497, 23.111], [0.0, 9.246, 24.924], [9.352, 7.496, 24.504], [7.043, 9.165, 21.215], [9.488, 2.194, 21.012], [5.779, 5.671, 19.561], [6.929, 5.606, 21.258], [0.53, 9.125, 19.33], [4.1, 3.994, 24.502], [8.102, 0.496, 22.919], [6.621, 0.519, 19.487], [8.058, 2.248, 24.879], [8.103, 7.495, 22.92], [0.338, 2.282, 19.42], [1.71, 5.79, 21.141], [6.689, 2.246, 23.404], [5.772, 2.245, 17.503], [4.288, 9.403, 20.626], [1.187, 5.413, 17.476], [2.851, 0.496, 22.915], [5.574, 0.496, 23.112], [9.354, 0.495, 24.502], [0.323, 0.496, 23.108], [1.437, 5.748, 23.398], [3.226, 7.626, 20.79], [5.248, 2.245, 24.928], [6.69, 9.246, 23.401], [8.245, 0.548, 20.762], [5.576, 7.495, 23.111], [9.352, 3.995, 24.505], [8.057, 9.248, 24.877], [8.522, 7.516, 20.858], [2.849, 3.996, 22.917], [10.499, 5.746, 24.926], [2.594, 9.995, 17.182], [7.261, 0.168, 15.752], [5.869, 9.546, 13.283], [1.629, 7.937, 16.356], [2.058, 7.698, 19.09], [10.132, 2.464, 15.874], [0.325, 3.375, 14.432], [4.257, 2.346, 21.165], [0.648, 6.363, 15.71], [5.08, 9.631, 17.472], [5.403, 6.403, 13.445], [6.831, 3.702, 16.966], [4.014, 1.021, 17.103], [6.791, 7.576, 15.82], [5.936, 4.338, 15.568], [8.644, 0.046, 17.131], [1.115, 9.874, 15.876], [1.868, 3.921, 19.259], [6.949, 3.861, 19.283], [2.878, 4.406, 17.584], [8.431, 3.043, 16.388], [0.51, 2.483, 17.391], [9.943, 0.636, 15.65], [7.856, 7.14, 17.323], [5.831, 9.428, 15.274], [1.965, 0.903, 15.197], [7.644, 5.386, 12.35], [4.358, 4.135, 19.068], [5.256, 6.207, 15.39], [1.981, 4.696, 12.139], [3.396, 8.051, 17.336], [7.72, 8.977, 17.956], [9.738, 4.068, 19.276], [1.948, 3.902, 13.767], [3.926, 1.171, 19.073], [10.434, 7.115, 13.996]]}, "structure_after_r2SCAN": {"cell_angstrom": [10.5, 10.5, 30.0], "elements": "O O O O O O O O O Si O O Si Si O Si Si Si O O O O O O O Si O O O O O Si O O O O O O O O O O Si Si Si O Si O O O Si O O O Si Si O O Si Si Si O Si O Si Si O O Si O Si Si O Hf O O O O O O O Hf Hf O O O Hf Hf O Hf O O O Hf Hf O Hf O O O Hf O O O O O O Hf O O O O Hf O O Hf O Hf Hf O O O O Hf O Hf O O O O O Hf O Hf Hf O Hf Hf O Hf O Hf O O O O O O O Ti O O Sn O O Ti Sn O O Sn Ti O O Ti O O O Ti Sn O O O Sn O Sn O O Ti O O", "tags": "100100010010101110101101110110001101111000110010000000101110111110110000222121121221112121122211111112121211212221111122122112111222221221222122111111111111111111111111111111111111", "positions_angstrom": [[3.968, 0.779, 9.487], [7.977, 2.748, 6.699], [0.426, 9.484, 7.281], [10.451, 9.398, 12.049], [2.584, 2.646, 5.571], [4.185, 0.449, 6.032], [9.515, 9.741, 5.094], [1.693, 5.881, 9.748], [2.039, 4.202, 7.597], [7.746, 1.691, 7.894], [9.396, 1.143, 11.157], [6.371, 1.012, 7.437], [2.418, 0.364, 9.106], [0.568, 9.525, 5.655], [5.434, 4.095, 12.61], [5.271, 4.91, 9.499], [8.975, 5.329, 11.26], [9.56, 9.828, 8.069], [7.288, 2.671, 11.807], [1.297, 8.131, 5.157], [8.51, 6.155, 9.946], [2.835, 9.252, 9.07], [8.597, 4.931, 5.457], [10.765, 9.796, 17.287], [7.681, 2.223, 9.398], [3.515, 1.148, 13.992], [0.085, 3.268, 6.069], [5.078, 9.351, 10.768], [5.599, 5.928, 10.741], [8.351, 9.051, 7.313], [9.152, 0.88, 7.899], [5.559, 10.349, 6.69], [4.864, 0.948, 14.992], [10.362, 5.984, 11.693], [2.138, 6.81, 7.333], [1.215, 0.546, 10.171], [9.682, 9.464, 9.62], [5.232, 1.345, 11.794], [2.555, 5.404, 14.961], [9.245, 4.48, 8.041], [2.243, 1.184, 7.724], [7.773, 6.522, 7.408], [1.429, 6.133, 11.32], [0.853, 8.409, 12.976], [9.147, 3.828, 6.533], [1.614, 5.299, 5.274], [6.101, 5.545, 12.25], [8.038, 7.598, 5.072], [1.598, 0.23, 5.322], [6.657, 4.666, 8.668], [1.607, 3.85, 6.079], [4.051, 5.562, 8.591], [10.165, 6.702, 6.437], [6.602, 9.758, 5.55], [5.687, 2.855, 11.572], [1.216, 6.734, 5.998], [3.359, 2.634, 13.4], [3.631, 10.416, 12.939], [4.413, 9.689, 9.318], [2.69, 1.112, 6.154], [5.074, 10.271, 12.134], [4.666, 8.352, 15.351], [8.484, 2.416, 10.789], [1.831, 7.601, 11.927], [10.341, 10.386, 10.784], [8.066, 5.465, 8.589], [5.033, 3.437, 10.181], [9.337, 3.791, 10.852], [8.619, 6.443, 6.036], [5.19, 9.317, 7.922], [2.451, 5.576, 8.346], [8.099, 9.102, 5.701], [6.012, 4.327, 22.921], [4.542, 7.827, 24.308], [3.246, 2.58, 24.683], [10.342, 7.696, 19.117], [5.689, 9.577, 24.734], [9.889, 6.051, 20.933], [5.039, 7.785, 18.832], [8.541, 4.328, 22.731], [4.28, 6.24, 16.84], [7.128, 6.077, 23.212], [1.878, 2.58, 23.208], [2.12, 2.658, 21.044], [9.948, 9.725, 20.528], [1.442, 9.459, 14.061], [1.879, 9.579, 23.206], [0.848, 5.969, 19.359], [10.94, 2.577, 24.735], [3.35, 0.913, 20.593], [7.069, 5.939, 17.392], [3.247, 9.582, 24.681], [3.245, 6.083, 24.682], [4.542, 0.827, 24.311], [8.775, 4.298, 20.641], [3.574, 3.182, 16.614], [3.536, 4.345, 20.667], [9.681, 6.77, 16.511], [1.756, 0.831, 19.303], [7.541, 7.576, 19.209], [6.39, 9.418, 19.127], [3.292, 7.829, 22.724], [2.202, 9.506, 21.054], [5.687, 6.076, 24.734], [9.525, 1.324, 18.662], [8.496, 6.08, 24.687], [7.388, 2.602, 21.091], [6.024, 2.605, 19.45], [0.762, 4.329, 22.922], [4.673, 6.15, 20.803], [0.763, 7.829, 22.921], [0.44, 9.579, 24.734], [9.793, 7.828, 24.314], [7.464, 9.484, 21.015], [9.905, 2.516, 20.825], [6.174, 5.988, 19.376], [7.337, 5.922, 21.067], [0.959, 9.456, 19.164], [4.541, 4.326, 24.312], [8.542, 0.828, 22.729], [7.028, 0.84, 19.296], [8.498, 2.58, 24.688], [8.543, 7.827, 22.729], [0.734, 2.609, 19.218], [2.13, 6.103, 20.973], [7.129, 2.579, 23.214], [6.148, 2.55, 17.31], [4.704, 9.731, 20.436], [1.557, 5.731, 17.364], [3.292, 0.829, 22.725], [6.014, 0.829, 22.921], [9.794, 0.827, 24.312], [0.763, 0.828, 22.917], [1.877, 6.08, 23.208], [3.654, 7.956, 20.613], [5.688, 2.578, 24.738], [7.13, 9.578, 23.211], [8.659, 0.884, 20.571], [6.016, 7.828, 22.92], [9.792, 4.328, 24.315], [8.498, 9.581, 24.686], [8.938, 7.854, 20.662], [3.289, 4.329, 22.727], [10.939, 6.079, 24.736], [2.97, 10.253, 17.066], [7.655, 0.451, 15.548], [6.185, 9.699, 13.152], [2.004, 8.206, 16.186], [2.482, 8.016, 18.922], [10.458, 2.752, 15.699], [0.646, 3.647, 14.259], [4.681, 2.669, 20.983], [1.011, 6.605, 15.609], [5.5, 9.971, 17.283], [5.535, 6.607, 13.312], [7.181, 4.005, 16.78], [4.374, 1.308, 16.924], [7.165, 7.858, 15.598], [6.307, 4.639, 15.368], [9.01, 0.359, 16.951], [1.455, 10.12, 15.739], [2.264, 4.221, 19.078], [7.354, 4.182, 19.079], [3.242, 4.702, 17.386], [8.78, 3.327, 16.242], [0.889, 2.807, 17.189], [10.312, 0.928, 15.484], [8.19, 7.436, 17.124], [6.203, 9.727, 15.131], [2.34, 1.124, 15.104], [7.746, 5.475, 12.307], [4.752, 4.446, 18.885], [5.603, 6.504, 15.249], [2.244, 4.977, 12.117], [3.766, 8.34, 17.183], [8.112, 9.272, 17.761], [10.138, 4.392, 19.104], [2.302, 4.117, 13.681], [4.324, 1.494, 18.891], [10.68, 7.28, 13.951]]}, "run_times": ["melt and quench of 2 cells with the learned potential PET-MAD, 64 runs (180 atoms): 2,502 to 6,397 s each on 4 vCPUs (AMD EPYC, Intel Xeon).", "r²SCAN relaxation, 127 runs (180 atoms): 124 to 801 s each on 16 vCPUs (AMD EPYC, Intel Xeon).", "HSE06 single point, 4 runs (180 atoms): 538 to 1,555 s each on 16 vCPUs (AMD EPYC, Intel Xeon)."]}